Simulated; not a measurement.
{"formula": "YTaGa", "space_group": "P4/nmm", "property": "electric field gradients and quadrupole couplings", "method": {"name": "r²SCAN", "program": "dft", "known_error": "In our tests on 74 crystals, 83 quadrupole couplings of various elements lay typically 10% from the measured ones, and within 25% four times in five, though small ones can be far off."}, "notes": ["The gradients are for atoms at rest. Vzz is the tensor's principal value of largest size. A coupling is the size of eQVzz/h, for the isotope's tabulated quadrupole moment Q (Stone, IAEA, INDC(NDS)-0833, 2021).", "Spin–orbit coupling is left out, which can move the gradients at and beside Ta. In our tests it moved some heavy elements' by next to nothing, and Bi's in Bi₂Se₃ by over half."], "caution": "Some of these results are doubtful; see the notes after them.", "values": {"sites": {"Y": {"Vzz_1e21_V_per_m2": -3.67, "asymmetry": 0.0}, "Ta": {"Vzz_1e21_V_per_m2": -2.07, "asymmetry": 0.0, "isotope": "181Ta", "quadrupole_coupling_size_MHz": 159, "highest_NQR_line_MHz": 34.0}, "Ga": {"Vzz_1e21_V_per_m2": -1.78, "asymmetry": 0.0, "Vzz_axis": "along c", "isotope": "69Ga", "quadrupole_coupling_size_MHz": 7.37, "highest_NQR_line_MHz": 3.68}}}, "structure": {"origin_choice": 2, "cell": {"a": 4.042, "c": 7.996}, "sites": [["Y", "2c", 0.25, 0.25, 0.3373], ["Ta", "2a", 0.75, 0.25, 0], ["Ga", "2c", 0.25, 0.25, 0.7545]], "relaxed_in": "r²SCAN", "starting_structure": "a calculated one from the Alexandria database"}, "ground_state": {"method": "r²SCAN", "program": "dft", "energy_above_hull_meV_per_atom": 82, "magnetic_order": "none"}, "notes_on_the_results": {"notes": ["By Löwdin's projections, Ga's p orbital along the axis of Vzz holds 1.02 electrons, and the two across it 0.88 each on average. These counts move charge from anions to cations, so they compare only between sites with like neighbours, and to about 0.03 electron. In our tests an imbalance of under 0.2 electron followed the gradient poorly.", "At Y and Ta, a coarser mesh of k-points may change the gradient by up to a quarter, or by 0.04 × 10²¹ V/m² where it is small."]}, "run_times": {"this_property": ["r²SCAN single point with electric field gradients (6 atoms, 2,800 k-points): 10 s on 16 vCPUs (AMD EPYC).", "r²SCAN single point with electric field gradients (6 atoms, 1,440 k-points): 25 s on 4 vCPUs (Intel Xeon).", "r²SCAN single point (6 atoms, 648 k-points): 12 s on 4 vCPUs (AMD EPYC).", "Together these used 5.1 vCPU-minutes."]}}